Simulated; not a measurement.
{"formula": "Sr2InNbO6", "space_group": "P2_1/c", "property": "point defect", "of": {"defect": "Li on Sr's site"}, "method": {"name": "DD-RSH-CAM supercell at one k-point, with the atoms held where r²SCAN left them after a search in PBEsol, and corrected for its size", "program": "VASP 6.6.1, with our DFT code for the band gap and the permittivities, and pydefect 0.10.1 for the correction", "known_error": "Four deep acceptors' levels were 0.4 to 1.2 eV deeper than measured."}, "notes": ["Charges from +1 to −1 were calculated, in a supercell of 80 atoms whose images lie 11.5 Å apart. There, at one mean-value k-point, away from Γ, VASP relaxed nine defect structures with PBEsol, and then, with r²SCAN, the best at each charge that the defect held. A relaxation stops, often at its first step in the second functional, once it is predicted to gain under 4 meV more in the first or 8 meV in the second, and that gain is counted. One that runs out of steps may have up to 50 meV left. The size correction (after Kumagai and Oba) uses a static permittivity of 23 to 26 by axis.", "VASP then ran DD-RSH-CAM on three of the defect's structures and on the perfect cell, with the atoms held. Those are the states that were stable in r²SCAN or might become so, and the hybrid hasn't tested any other charge. The valence-band top is the perfect cell's highest level, moved by r²SCAN's step from its k-point to the true top, and the gap of 6.5 eV is DD-RSH-CAM's by our DFT code. DD-RSH-CAM's share of exact exchange falls from 100% at short range to 23% at long range, which is the inverse of the crystal's electronic permittivity, and is half way between at 0.3 Å. Where a band edge is made of d levels whose shell isn't full, DD-RSH-CAM's gap can be far too wide: by 1 to 3 eV in the monoxides from MnO to NiO (Liu et al., 2020, J. Phys.: Condens. Matter 32, 015502). In our tests it is 0.7 eV too wide in TiO₂, whose shell is empty, and in LiCoO₂, whose cobalt has no moment, it is 6.5 eV where HSE06 gives 4.2.", "This Li has no valence electron left to give once the defect's charge is −1, so at +1 the further holes are on the host's atoms. Only the nearest neighbours are listed, so longer bonds may be left out.", "The remaining notes are on the crystal's structure and ground state.", "In a wide-gap oxide of Ti, V, Nb, Ta, Mo or W, the gap in r²SCAN is typically 0 to 15% below the measured edge of absorption, by our tests."], "caution": "Some of these results are doubtful; see the notes after them.", "values": {"host_band_gap_eV": 6.54, "stable_charges": [1, -1], "transition_levels": [{"charges": "+1/-1", "above_valence_band_eV": 1.84, "below_conduction_band_eV": 4.69}]}, "structure": {"cell": {"a": 5.734, "b": 5.769, "c": 9.947, "beta": 125.29}, "sites": [["Sr", "4e", 0.2435, 0.0303, 0.7496], ["In", "2a", 0, 0, 0], ["Nb", "2d", 0.5, 0, 0.5], ["O", "4e", 0.1909, 0.206, 0.4646], ["O", "4e", 0.2579, 0.7257, 0.4623], ["O", "4e", 0.33, 0.0162, 0.2605]], "relaxed_in": "r²SCAN", "starting_structure": "a measured one from the Crystallography Open Database"}, "ground_state": {"method": "r²SCAN", "program": "our DFT code", "energy_above_hull_meV_per_atom": 0, "magnetic_order": "none"}, "notes_on_the_results": {"notes": ["As the Fermi level rises through the gap, the defect's charge goes from +1 to −1. (+1/−1) lies 1.84 eV above the valence-band top and 4.69 eV below the conduction-band bottom. It takes more than one electron at once (negative U), and there the charge 0 lies 0.11 eV higher.", "Counting from the valence-band top, the study from r²SCAN's energies, in HSE06's gap of 5.3 eV, has (+1/0) at 0.87 eV; (0/−1) at 0.90 eV. That puts (+1/0) 4.40 eV and (0/−1) 4.38 eV below HSE06's conduction-band bottom. That study's energy at a charge of 0 isn't plain r²SCAN's, whose self-interaction tends to spread a carrier. The trapped hole's energy is taken from its orbital, as calculated in the same structure without that carrier.", "At a charge of −1, it has 4 O at 2.10 to 2.23 Å, where Sr had 8 O at 2.52 to 2.86 Å (of which 5 O are now 3.38 to 3.66 Å away), and lies 0.9 Å off the site. At a charge of +1, it has 4 O at 2.02 to 2.97 Å, where Sr had 8 O at 2.52 to 2.86 Å (of which 4 O are now 3.12 to 3.50 Å away), and lies 0.6 Å off the site, and one O atom has moved 1.3 Å off its site, and two O have formed a bond of 1.51 Å.", "At a charge of +1, DD-RSH-CAM leaves a force of 1.1 eV/Å, net of any in the perfect cell, on an atom, so that state might gain up to some tenths of an eV by relaxing. With self-interaction taken out, the study in r²SCAN traps a hole 0.90 eV from the valence-band top, at a charge of 0. Methods can differ by half an eV or more on such a carrier, even on one structure.", "The remaining notes are on the crystal's structure and ground state.", "Learned potentials relaxed some other structures of this formula and put them higher, and DFT didn't calculate them, so one may still be lower."]}, "run_times": {"this_property": ["Our DFT code, r²SCAN DFPT permittivity and Born charges with their ground state (20 atoms, 36 k-points, further k-points of its own for the field's response): 18 s on 16 vCPUs (AMD EPYC).", "Our DFT code, RPA@r²SCAN dielectric matrix at one q-point with its ground state (20 atoms, 2 k-points, 1,120 empty bands, 150 eV screening cutoff): 29 s on 16 vCPUs (AMD EPYC).", "Our DFT code, DD-RSH-CAM single point (20 atoms, 24 k-points): 54 s on 16 vCPUs (AMD EPYC).", "Our DFT code, DD-RSH-CAM's screened stand-in single point with band energies (20 atoms, 24 k-points, bands at 5 k-points): 1.9 min on 16 vCPUs (AMD EPYC).", "Our DFT code, r²SCAN single point (20 atoms, 36 k-points): 15 s on 4 vCPUs (AMD EPYC).", "Our DFT code, HSE06 single point with band energies (20 atoms, 24 k-points, bands at 5 k-points): 77 s on 16 vCPUs (AMD EPYC).", "Our DFT code, r²SCAN single point with band energies (20 atoms, 64 k-points, bands at 4 k-points): 15 s on 4 vCPUs (AMD EPYC).", "Our DFT code, r²SCAN DFPT Γ-point phonons, permittivity and Born charges with their ground state (20 atoms, 36 k-points, further k-points of its own for the field's response): 1.8 min on 16 vCPUs (Intel Xeon).", "pydefect, finite-size charge corrections, 19 runs: 2 to 4 s each on 4 vCPUs, summing to 57 s.", "Its runs, timed or not, include those on the perfect crystal, and the semilocal search for the defect's structures."]}}